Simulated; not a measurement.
{"formula": "Rb2CrSnBr6", "space_group": "I4/mmm", "property": "electric field gradients and quadrupole couplings", "method": {"name": "r²SCAN+U+rVV10 (U = 1 eV on Cr)", "program": "dft", "known_error": "In our tests on 74 crystals, none a known magnet or with a U, 83 quadrupole couplings lay typically 10% from the measured ones, but small ones can be far off, and in four salts with nearly degenerate d orbitals Fe's Mössbauer splittings were mostly 1.6 to 3 times too large."}, "notes": ["The gradients are for atoms at rest. Vzz is the tensor's principal value of largest size. A coupling is the size of eQVzz/h, for the isotope's tabulated quadrupole moment Q (Stone, IAEA, INDC(NDS)-0833, 2021). A site's number counts its element's sites in the structure's order.", "Spin–orbit coupling is left out, which can move the gradients at and beside Sn. In our tests it moved some heavy elements' by next to nothing, and Bi's in Bi₂Se₃ by over half.", "The gradients are those of the magnetic state, whose order, uneven filling of the orbitals or slight distortion can give a site a gradient or an asymmetry that the structure's symmetry forbids. Where it makes a site's atoms differ, the largest is given. An NQR line leaves out the hyperfine field of that order, which would split it.", "The remaining notes are on the crystal's structure and ground state.", "r²SCAN+U+rVV10 can choose the wrong magnetic order, or give one to a crystal that really has none.", "With a U, an order of the d orbitals can distort a crystal far more than it really does."], "caution": "Some of these results are doubtful; see the notes after them.", "structure": {"cell": {"a": 7.822, "c": 10.86}, "sites": [["Rb", "4d", 0, 0.5, 0.25], ["Cr", "2a", 0, 0, 0], ["Sn", "2b", 0, 0, 0.5], ["Br", "4e", 0, 0, 0.2352], ["Br", "8h", 0.2409, 0.2409, 0]], "relaxed_in": "r²SCAN+U+rVV10 (U = 1 eV on Cr)", "starting_structure": "a calculated one from the Open Quantum Materials Database"}, "values": {"sites": {"Rb": {"Vzz_1e21_V_per_m2": -0.2, "asymmetry": 0.0, "isotope": "87Rb", "quadrupole_coupling_size_MHz": 0.66, "highest_NQR_line_MHz": 0.33}, "Cr": {"Vzz_1e21_V_per_m2": 6.28, "asymmetry": 0.0, "isotope": "53Cr", "quadrupole_coupling_size_MHz": 22.8, "highest_NQR_line_MHz": 11.4}, "Sn": {"Vzz_1e21_V_per_m2": 4.74, "asymmetry": 0.0}, "Br1": {"Vzz_1e21_V_per_m2": 26.2, "asymmetry": 0.0, "Vzz_axis": "along c (towards a neighbouring Cr)", "isotope": "79Br", "quadrupole_coupling_size_MHz": 196, "highest_NQR_line_MHz": 97.8}, "Br2": {"Vzz_1e21_V_per_m2": 23.0, "asymmetry": 0.0, "Vzz_axis": "at right angles to c (along its bonds to Cr and Sn)", "isotope": "79Br", "quadrupole_coupling_size_MHz": 172, "highest_NQR_line_MHz": 86.0}}}, "ground_state": {"method": "r²SCAN+U+rVV10", "program": "dft", "energy_above_hull_meV_per_atom": 54, "magnetic_order": "antiferromagnetic"}, "notes_on_the_results": {"notes": ["By Löwdin's projections, Br1's p orbital along the axis of Vzz holds 1.66 electrons, and the two across it 1.93 each on average; Br2's p orbital along the axis of Vzz holds 1.68 electrons, and the two across it 1.93 each on average. These counts move charge from anions to cations, so they compare only between sites with like neighbours, and to about 0.03 electron. In our tests such counts followed large changes of a gradient, but not always those of about 10%.", "At Rb, Cr and Sn, a coarser mesh of k-points may change the gradient by up to a quarter, or by 0.04 × 10²¹ V/m² where it is small.", "The remaining notes are on the crystal's structure and ground state.", "The crystal's relaxation began in space group Fm-3m with 10 atoms in the primitive cell, and didn't keep that symmetry.", "Against the structure on which the magnetic orders were first compared, the lowest one's relaxation strains the crystal by up to 1.1% and shifts atoms by up to 0.04 Å.", "The electrons with a U may settle in several states, and this is the lowest that a search found in this cell.", "The crystal comes out as a metal with its U, which suits insulators: a U favours moments, and an order of charges or orbitals that would open a gap can be missed."]}, "run_times": {"this_property": ["r²SCAN+U+rVV10 single point with electric field gradients, 2 runs (20 atoms, spin-polarised): 43 s (150 k-points) and 63 s (256 k-points) on 16 vCPUs (Intel Xeon).", "r²SCAN+U+rVV10 single point (20 atoms, 216 k-points, spin-polarised): 1.7 min on 16 vCPUs (Intel Xeon).", "Together these used 56 vCPU-minutes."]}}